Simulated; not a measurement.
{"material": "amorphous Bi₄₀Ta₁₂Te₄₈ oxide", "nominal_atomic_percent": {"Bi": 13.99, "O": 65.03, "Ta": 4.2, "Te": 16.78}, "how_its_cells_were_made": "The learned potential PET-MAD-S 1.6 cooled 6 melts of about 99 atoms (starting temperature 3500 to 4400 K) at 76 to 98 K/ps, with its pressure corrected to DFT's, to 45% of their starting temperature, and then to 300 K in a few ps. VASP, in r²SCAN+rVV10 without spin, then relaxed each glass's atoms and volume at 0 K. Springs kept the hot anions from pairing. So fast a quench leaves more disorder than a real glass has, and the composition may really crystallise or unmix.", "cell": "Number 3 of 6. One cell's values scatter about the glass's.", "atoms_in_the_cell": {"Bi": 14, "O": 65, "Ta": 4, "Te": 17}, "structure": {"method": "A learned potential's quench, last relaxed in r²SCAN+rVV10 by our DFT code.", "cubic_cell_side_angstrom": 11.586, "positions_angstrom": {"Bi": [[10.57, 5.06, 2.27], [11.19, 4.74, 6.17], [7.38, 10.72, 11.43], [7.28, 3.68, 4.26], [10.82, 9.17, 7.84], [5.17, 8.06, 9.67], [9.01, 0.55, 5.8], [10.46, 9.14, 1.89], [9.28, 1.57, 2.19], [3.53, 11.45, 10.53], [3.47, 4.54, 4.95], [0.57, 7.56, 4.48], [7.04, 7.87, 1.69], [1.38, 2.5, 8.59]], "O": [[9.09, 2.46, 8.74], [11.58, 2.15, 6.93], [10.89, 5.71, 4.31], [0.3, 8.53, 10.95], [3.63, 11.55, 1.32], [0.46, 10.59, 6.6], [8.61, 9.17, 0.99], [6.96, 10.89, 5.48], [4.13, 3.01, 0.38], [2.27, 8.79, 5.26], [1.56, 8.59, 7.91], [5.36, 10.47, 9.49], [6.39, 6.4, 7.91], [4.94, 3.96, 7.96], [8.47, 5.41, 1.42], [6.74, 3.06, 1.56], [2.65, 6.62, 3.8], [6.64, 1.88, 7.69], [9.47, 8.05, 3.48], [1.3, 11.57, 11.5], [4.08, 7.0, 11.5], [1.34, 4.4, 1.7], [5.73, 0.84, 11.47], [3.57, 6.82, 8.35], [4.9, 7.11, 2.61], [11.58, 3.87, 9.98], [5.84, 5.31, 0.84], [1.11, 6.34, 6.23], [0.87, 3.57, 4.87], [10.7, 1.36, 4.46], [2.76, 2.23, 6.81], [8.98, 4.59, 10.37], [7.42, 5.64, 5.39], [7.45, 8.61, 9.1], [10.51, 8.12, 5.97], [3.11, 9.21, 10.49], [3.26, 11.54, 4.14], [2.92, 9.13, 2.58], [7.06, 6.29, 10.56], [1.63, 1.73, 2.51], [4.66, 4.4, 3.2], [9.47, 7.69, 10.43], [8.44, 3.16, 6.12], [11.36, 6.82, 8.7], [6.04, 9.14, 0.28], [10.97, 7.12, 1.42], [7.42, 0.02, 1.87], [4.74, 0.23, 7.13], [11.0, 1.27, 9.8], [1.7, 4.62, 8.0], [10.13, 11.28, 0.33], [8.68, 2.68, 0.26], [5.15, 9.07, 7.24], [2.03, 11.3, 8.7], [9.18, 3.47, 3.25], [7.72, 1.24, 4.02], [3.97, 2.11, 9.28], [9.46, 10.54, 4.3], [9.12, 10.08, 6.86], [6.37, 3.52, 10.23], [5.06, 2.94, 5.5], [6.76, 9.35, 3.35], [4.6, 6.18, 5.69], [11.06, 2.6, 0.73], [1.78, 6.57, 10.27]], "Ta": [[4.62, 2.17, 7.15], [10.07, 2.95, 10.44], [1.81, 6.52, 8.19], [7.52, 4.43, 0.19]], "Te": [[3.73, 8.22, 4.05], [11.13, 6.77, 10.69], [8.86, 8.92, 5.11], [2.26, 10.22, 7.11], [1.4, 2.73, 0.91], [2.38, 7.89, 0.01], [6.44, 11.23, 3.62], [4.57, 3.85, 9.87], [7.7, 3.41, 7.88], [2.32, 11.17, 2.62], [4.2, 5.58, 1.7], [5.26, 1.86, 1.39], [6.26, 6.94, 6.12], [11.37, 11.13, 10.53], [0.8, 1.69, 5.23], [6.13, 10.6, 7.68], [8.18, 6.88, 9.17]]}}, "density": {"method": "The volume that VASP's r²SCAN+rVV10 gave after the learned potential's quench.", "known_error": "It was 4% from the measured density (root mean square) in 45 oxide glasses and dense films.", "g_per_cm3": 7.32}, "thermal_conductivity": {"method": "Calculated by the harmonic theory of Allen and Feldman, in r²SCAN+rVV10 without spin, by our plane-wave PAW DFT code. That relaxed the cell's atoms again at its volume, to 0.003 eV/Å, and found its force constants by perturbation theory, at 500 eV and Γ. They were interpolated to 4×4×4 wavevectors, with the long-ranged forces of the Born charges. A mode's diffusivity sums its couplings to the others by the heat flux, and we gave that sum's delta function a Gaussian's standard deviation of 0.86 meV, which is four spacings of the lower half of the modes. The modes have Bose–Einstein statistics, and the structure is frozen at every temperature. Anharmonicity, the long free paths of sound waves, any electrons' heat and a film's interfaces are left out.", "known_error": "It usually reads low, and it failed its check on films. For about 55 bulk oxide glasses at room temperature, it gave a median 0.8 of the measured value, and 0.65 to 1.1 for eight in ten. About a quarter of those were measured as diffusivities, which we multiplied by our own heat capacities. For 19 oxide and nitride films the median was 0.8 too, but that range was 0.5 to 1.6, and it predicted the changes between one laboratory's films no better than assuming none. In–Zn and In–Ga–Zn oxides read 0.45 to 0.75, and no oxide of Hf or Zr could be checked. Other temperatures are nearly unchecked, and the cold values can be much lower still, as Si₃N₄'s was at 100 K.", "at_300_k_w_per_m_k": 0.525, "along_x_y_and_z_at_300_k_w_per_m_k": [0.563, 0.51, 0.502], "by_temperature_w_per_m_k": {"100 K": 0.301, "150 K": 0.388, "200 K": 0.45, "250 K": 0.494, "300 K": 0.525, "400 K": 0.564, "500 K": 0.586, "600 K": 0.599}}, "dielectric_response": {"method": "Perturbation theory in r²SCAN+rVV10 by our DFT code, on a shifted 2×2×2 mesh, with the ions' part from the harmonic modes at Γ. One soft mode can dominate that part in a cell.", "known_error": "These weren't themselves checked against measurements. In 356 oxide cells both constants were a median 2% above those of a method in VASP, whose static constant erred by about 25% against measured oxides. That one was 1.6 to 1.8 times too high for five of nine films with much La or Zr, and only 0.4 to 0.6 of the four highest measured constants, those of Nb₂O₅, SrTa₂O₆, LaLuO₃ and a bismuth borate.", "electronic_dielectric_constant": 5.02, "static_dielectric_constant": 37.7, "mean_born_charges_e": {"Bi": 4.41, "O": -2.42, "Ta": 6.3, "Te": 4.14}}, "run_times": ["r²SCAN+rVV10 relaxation, perturbation theory with a field and Allen–Feldman sums in our DFT code (100 atoms): 852 s on 16 vCPUs (AMD EPYC)."]}